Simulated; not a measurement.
{"material": "amorphous SiO₂/largely crystalline HfO₂ with an oxide layer of 50% Gd and 50% Ge", "family": "dipole layers between amorphous silica and largely crystalline hafnia", "design": {"dopant": "Ge", "codopant": "Gd", "share": 50}, "added_cations_1e14_per_cm2": {"Gd": 3.63, "Ge": 3.63}, "method": "Learned potentials made this structure. NEP89 quenched the two films, and PET-MAD relaxed them, and then, with every mass set to 25 u, melted the middle of the stack at 5000 K, held it at 3200 K for 4.5 ps, cooled it to 1400 K in 9 ps and then to 100 K, and relaxed it. r²SCAN in VASP at 420 eV (PAW, Γ point, dipole correction) then relaxed it for up to 12 steps, towards 0.12 eV/Å. Atoms tagged 0 stayed where the potentials put them, and those tagged 2 moved as one body. A threshold shift is the vacuum step of a blank, which is the same stack with a layer of HfO₂, less this stack's. The learned potential is poor for open 4f shells, so it melted Y in place of Gd, and only the DFT relaxation tells the two apart. There Gd is trivalent, with its 4f electrons held in the core, so their levels are left out of the gap. Our DFT code has no PAW file of Eu, Gd or Yb with 4f in the core, so VASP calculated these cells. The undoped ones are our DFT code's.", "check_against_measurements": "This method missed its check: for six elements, differences between mean shifts were 0.32 V off, where 0.25 was allowed and predicting no change gives 0.44. That supports a large change's direction, and not its size. The other quantities are unchecked. Measured with Gd alone, in other stacks: about −0.35 V from a cap of unknown dose, though +0.11 V without the gate's silicon overlayer (Caraveo-Frescas et al., Applied Physics Letters, 2012). No measured shift was compared for Ge.", "limits": "There is no silicon channel, gate metal or fixed charge, and the layer was put at the interface by hand. The potentials have no explicit long-range electrostatics. PET-MAD's energies favour large dipoles more than r²SCAN's do, so it probably exaggerates differences between layers. The slab's free faces can set its gap. The melt's height is fixed by an assumed volume for each oxide, which the added thickness mostly repeats.", "note": "This is one small glass. Its step scatters from glass to glass by 0.6 to 1.2 V, depending on the layer, so only the mean of many is a prediction. A state's shares are of its weight inside VASP's PAW spheres, and another division would give other shares.", "zero_of_the_shifts": "The blank only adds HfO₂ to HfO₂, which should shift nothing, yet its vacuum step lies 0.26 ± 0.05 V from that of the stack with no layer, for an unknown cause. So the zero of these shifts is unsure by about that much, and those from the blank were mostly more negative than the measured ones.", "threshold_shift_of_all_cells_V": {"mean": -0.28, "standard_error": 0.069, "cells": 125, "mean_from_the_stack_with_no_layer": -0.024}, "r2SCAN": {"vacuum_step_hafnia_less_silica_eV": -0.295, "slab_gap_eV": 3.495, "highest_filled_state_shares": {"O": 0.94, "Si": 0.0, "Hf": 0.06, "Ge": 0.0, "Gd": 0.0}, "lowest_empty_state_shares": {"O": 0.43, "Si": 0.03, "Hf": 0.23, "Ge": 0.29, "Gd": 0.02}, "threshold_shift_V": -0.621, "largest_force_left_eV_per_angstrom": 0.076, "dopants": {"Gd": {"effective_coordination_number": 5.96, "oxygen_bond_angstrom": 2.297, "share_of_its_oxygens_on_Si": 0.09, "share_of_its_oxygens_on_Hf": 0.91}, "Ge": {"effective_coordination_number": 3.94, "oxygen_bond_angstrom": 1.756, "share_of_its_oxygens_on_Si": 0.38, "share_of_its_oxygens_on_Hf": 0.69}}, "Si_O_Si_bridges": 42, "oxygens_on_one_Si": 12, "O_O_bonds": 0}, "structure_from_the_learned_potentials": {"cell_angstrom": [10.5, 10.5, 30.0], "elements": "O O O O O O O O O O Si O O Si O Si O Si Si Si O O Si O Si Si O O O O O O O O O Si Si Si Si O O O O Si Si Si Si O O O O O O Si O Si Si Si O Si Si O O O Si O O O O O O O O O Hf O O Hf O O O O Hf Hf O Hf Hf O O O O O O O Hf Hf Hf O O O Hf O O O O Hf O O O O O Hf Hf O O O O Hf O O O Hf Hf O O Hf Hf O O O Hf O Hf O O Hf Hf O Hf O Hf O O O O Ge O O O O Gd Ge Gd Gd O O O Ge O Gd O O O Ge O O", "tags": "1111110101100110011011001100011111101000000011001010110101000101010000002122121222221111211211111221122111122212122222112121221122222111112122111111111111111111111111", "positions_angstrom": [[0.345, 6.468, 15.169], [4.532, 5.051, 13.268], [9.758, 10.044, 11.225], [1.392, 0.498, 10.172], [10.084, 5.05, 11.25], [4.785, 1.274, 13.256], [4.453, 9.65, 7.075], [1.466, 0.901, 15.557], [8.537, 1.467, 6.626], [8.38, 7.048, 10.875], [3.5, 5.774, 12.233], [7.376, 3.233, 5.313], [0.946, 4.693, 7.315], [4.18, 0.719, 11.82], [5.479, 0.278, 10.927], [6.876, 3.673, 9.236], [5.668, 2.308, 6.838], [3.406, 8.744, 13.279], [1.773, 2.027, 10.546], [7.638, 4.477, 6.354], [7.598, 4.623, 10.317], [6.98, 2.105, 9.716], [7.037, 1.801, 6.098], [3.736, 7.984, 9.134], [10.123, 7.879, 14.929], [10.476, 10.303, 9.814], [4.227, 7.091, 6.727], [0.634, 2.072, 6.906], [2.06, 8.692, 7.208], [7.784, 9.084, 12.509], [2.096, 4.975, 12.146], [4.196, 5.914, 10.771], [5.887, 7.992, 10.807], [0.827, 2.715, 11.668], [10.499, 4.133, 13.643], [10.15, 5.696, 7.339], [7.181, 7.709, 11.754], [1.544, 3.213, 7.644], [5.978, 0.838, 9.485], [6.539, 0.26, 5.721], [0.088, 8.867, 9.04], [5.784, 6.479, 8.703], [7.687, 3.846, 7.852], [4.573, 2.698, 7.964], [4.804, 5.331, 14.854], [4.878, 7.093, 9.895], [0.469, 8.68, 7.458], [9.09, 5.178, 6.213], [3.178, 7.302, 12.662], [5.279, 3.87, 8.878], [3.257, 9.914, 12.155], [10.352, 9.984, 6.683], [3.268, 1.906, 11.197], [9.34, 9.559, 12.685], [9.738, 0.863, 8.813], [0.64, 4.25, 12.173], [5.798, 6.813, 7.096], [8.904, 5.614, 10.315], [4.536, 1.378, 8.92], [9.944, 0.983, 7.213], [3.575, 8.362, 7.545], [5.013, 4.027, 15.858], [6.461, 5.6, 6.267], [10.221, 8.352, 13.352], [6.073, 9.755, 6.938], [4.986, 8.977, 13.795], [9.519, 5.755, 8.832], [6.605, 8.215, 6.786], [3.15, 3.108, 7.303], [6.627, 10.364, 8.353], [1.504, 2.949, 9.232], [10.481, 7.232, 6.941], [4.598, 1.401, 22.87], [2.98, 0.042, 20.834], [1.096, 8.122, 24.259], [1.094, 9.376, 22.676], [8.783, 7.875, 20.128], [6.345, 5.537, 23.159], [4.571, 0.091, 18.777], [1.098, 6.65, 22.871], [6.344, 4.162, 24.629], [8.092, 9.378, 22.676], [9.846, 5.539, 23.159], [4.598, 2.87, 24.261], [9.65, 1.38, 16.478], [0.946, 0.198, 20.067], [2.621, 9.656, 16.459], [10.442, 2.344, 18.881], [8.095, 6.653, 22.869], [4.852, 3.032, 19.863], [4.207, 7.613, 20.068], [1.099, 4.124, 22.679], [9.718, 0.316, 21.058], [9.993, 5.17, 20.916], [1.095, 2.12, 17.235], [1.038, 4.01, 20.47], [4.712, 9.452, 20.54], [2.848, 1.723, 24.687], [2.845, 4.164, 24.637], [3.525, 6.088, 15.442], [8.048, 9.803, 20.379], [9.841, 1.724, 24.686], [2.848, 6.974, 24.687], [8.095, 3.989, 18.521], [0.257, 9.126, 15.862], [6.951, 4.44, 16.733], [2.54, 8.997, 14.591], [6.345, 9.414, 24.634], [8.096, 1.406, 22.861], [4.596, 6.652, 22.868], [2.688, 5.296, 21.013], [9.843, 0.288, 23.16], [3.565, 1.698, 19.324], [6.344, 6.971, 24.686], [9.846, 6.974, 24.685], [4.602, 9.377, 22.674], [4.593, 4.125, 22.678], [2.845, 0.288, 23.159], [3.028, 2.542, 17.585], [1.124, 8.658, 19.966], [1.095, 1.4, 22.876], [4.609, 4.845, 20.47], [4.597, 8.122, 24.259], [5.82, 8.424, 16.569], [2.846, 9.415, 24.628], [8.096, 2.872, 24.255], [5.275, 7.394, 18.179], [6.315, 0.021, 21.125], [8.096, 4.13, 22.673], [6.35, 1.721, 24.684], [8.095, 8.122, 24.26], [9.844, 4.165, 24.63], [6.348, 0.285, 23.158], [1.902, 2.167, 20.38], [9.686, 9.901, 18.718], [8.524, 2.132, 18.098], [6.722, 7.982, 14.765], [6.218, 6.045, 15.316], [1.096, 2.874, 24.263], [6.377, 8.784, 19.215], [2.847, 5.536, 23.164], [9.841, 9.415, 24.631], [6.746, 6.049, 18.025], [6.33, 5.578, 20.993], [8.577, 7.888, 15.342], [10.13, 8.246, 19.024], [4.284, 0.24, 15.98], [0.126, 6.886, 18.156], [4.177, 5.59, 18.576], [6.831, 10.292, 15.073], [6.226, 0.017, 17.347], [10.291, 4.796, 15.227], [8.169, 5.712, 19.874], [2.214, 6.865, 19.247], [6.951, 2.345, 16.861], [1.619, 4.722, 18.754], [1.797, 0.323, 18.152], [5.247, 0.155, 14.492], [7.54, 0.752, 19.007], [3.014, 4.652, 16.942], [9.523, 0.3, 13.757], [8.678, 4.57, 15.776], [0.958, 3.884, 16.185], [10.338, 0.291, 15.285], [6.745, 6.896, 13.043], [3.185, 8.118, 17.572]]}, "structure_after_r2SCAN": {"cell_angstrom": [10.5, 10.5, 30.0], "elements": "O O O O O O O O O O Si O O Si O Si O Si Si Si O O Si O Si Si O O O O O O O O O Si Si Si Si O O O O Si Si Si Si O O O O O O Si O Si Si Si O Si Si O O O Si O O O O O O O O O Hf O O Hf O O O O Hf Hf O Hf Hf O O O O O O O Hf Hf Hf O O O Hf O O O O Hf O O O O O Hf Hf O O O O Hf O O O Hf Hf O O Hf Hf O O O Hf O Hf O O Hf Hf O Hf O Hf O O O O Ge O O O O Gd Ge Gd Gd O O O Ge O Gd O O O Ge O O", "tags": "1111110101100110011011001100011111101000000011001010110101000101010000002122121222221111211211111221122111122212122222112121221122222111112122111111111111111111111111", "positions_angstrom": [[0.154, 6.45, 15.129], [4.424, 5.054, 13.27], [9.762, 10.045, 11.221], [1.391, 0.489, 10.158], [10.053, 5.057, 11.235], [4.747, 1.213, 13.253], [4.453, 9.65, 7.075], [1.259, 0.934, 15.513], [8.537, 1.467, 6.626], [8.33, 7.054, 10.866], [3.401, 5.756, 12.215], [7.376, 3.233, 5.313], [0.946, 4.693, 7.315], [4.144, 0.685, 11.81], [5.45, 0.265, 10.913], [6.876, 3.673, 9.236], [5.668, 2.308, 6.838], [3.28, 8.712, 13.272], [1.75, 2.02, 10.548], [7.638, 4.477, 6.354], [7.582, 4.631, 10.313], [6.979, 2.104, 9.716], [7.037, 1.801, 6.098], [3.736, 7.984, 9.134], [9.934, 7.878, 14.945], [10.472, 10.299, 9.815], [4.227, 7.091, 6.727], [0.634, 2.072, 6.906], [2.06, 8.692, 7.208], [7.674, 9.166, 12.36], [2.018, 4.928, 12.158], [4.116, 5.884, 10.754], [5.813, 7.943, 10.833], [0.768, 2.69, 11.649], [10.36, 4.1, 13.614], [10.15, 5.696, 7.339], [7.133, 7.721, 11.755], [1.544, 3.213, 7.644], [5.978, 0.838, 9.485], [6.539, 0.26, 5.721], [0.088, 8.867, 9.04], [5.784, 6.479, 8.703], [7.687, 3.846, 7.852], [4.573, 2.698, 7.964], [4.648, 5.31, 14.867], [4.84, 7.054, 9.896], [0.469, 8.68, 7.458], [9.09, 5.178, 6.213], [3.048, 7.285, 12.618], [5.279, 3.87, 8.878], [3.206, 9.889, 12.14], [10.352, 9.984, 6.683], [3.242, 1.892, 11.2], [9.215, 9.584, 12.645], [9.738, 0.863, 8.813], [0.558, 4.217, 12.171], [5.798, 6.813, 7.096], [8.879, 5.633, 10.31], [4.536, 1.378, 8.92], [9.944, 0.983, 7.213], [3.575, 8.362, 7.545], [4.776, 4.031, 15.899], [6.461, 5.6, 6.267], [10.014, 8.352, 13.366], [6.073, 9.755, 6.938], [4.849, 8.903, 13.823], [9.519, 5.755, 8.832], [6.605, 8.215, 6.786], [3.15, 3.108, 7.303], [6.627, 10.364, 8.353], [1.504, 2.949, 9.232], [10.481, 7.232, 6.941], [4.215, 1.493, 22.822], [2.617, 0.143, 20.793], [0.712, 8.214, 24.212], [0.71, 9.468, 22.629], [8.426, 7.968, 20.011], [5.961, 5.63, 23.112], [4.234, 0.153, 18.744], [0.715, 6.743, 22.824], [5.961, 4.255, 24.582], [7.708, 9.47, 22.629], [9.462, 5.631, 23.112], [4.214, 2.962, 24.214], [9.41, 1.41, 16.428], [0.578, 0.377, 20.001], [2.385, 9.681, 16.421], [10.199, 2.242, 18.859], [7.712, 6.746, 22.822], [4.545, 3.081, 19.861], [3.842, 7.708, 20.05], [0.715, 4.217, 22.632], [9.36, 0.382, 21.009], [9.67, 5.279, 20.898], [0.839, 2.121, 17.18], [0.71, 4.116, 20.455], [4.336, 9.533, 20.509], [2.464, 1.815, 24.64], [2.462, 4.256, 24.59], [3.413, 6.166, 15.412], [7.681, 9.871, 20.387], [9.457, 1.816, 24.639], [2.464, 7.066, 24.64], [7.917, 3.984, 18.451], [0.082, 9.153, 15.832], [6.74, 4.401, 16.723], [2.376, 8.999, 14.556], [5.962, 9.506, 24.587], [7.712, 1.498, 22.813], [4.212, 6.745, 22.82], [2.32, 5.369, 20.992], [9.46, 0.38, 23.113], [3.253, 1.762, 19.32], [5.961, 7.064, 24.639], [9.462, 7.066, 24.638], [4.218, 9.469, 22.627], [4.209, 4.218, 22.631], [2.462, 0.38, 23.112], [2.72, 2.643, 17.612], [0.686, 8.852, 19.865], [0.711, 1.493, 22.829], [4.238, 4.868, 20.487], [4.214, 8.214, 24.212], [5.584, 8.34, 16.592], [2.462, 9.507, 24.581], [7.712, 2.964, 24.208], [4.944, 7.385, 18.204], [5.936, 0.068, 21.102], [7.712, 4.222, 22.626], [5.967, 1.813, 24.636], [7.711, 8.215, 24.213], [9.46, 4.258, 24.583], [5.964, 0.378, 23.111], [1.614, 2.301, 20.355], [9.208, 10.054, 18.586], [8.271, 2.086, 18.1], [6.549, 7.916, 14.841], [6.092, 5.972, 15.286], [0.712, 2.966, 24.216], [6.025, 8.83, 19.207], [2.463, 5.628, 23.116], [9.457, 9.507, 24.584], [6.375, 5.984, 18.014], [5.933, 5.663, 20.963], [8.4, 7.875, 15.403], [9.732, 8.411, 18.872], [4.086, 0.203, 15.945], [-0.195, 7.074, 18.004], [3.811, 5.645, 18.626], [6.697, 10.194, 15.11], [5.977, -0.022, 17.398], [10.044, 4.786, 15.175], [7.814, 5.75, 19.866], [1.811, 7.003, 19.275], [6.748, 2.319, 16.827], [1.216, 4.852, 18.736], [1.532, 0.367, 18.103], [5.127, 0.087, 14.508], [7.157, 0.885, 19.1], [2.69, 4.77, 16.925], [9.346, 0.33, 13.708], [8.429, 4.564, 15.694], [0.681, 3.888, 16.176], [10.121, 0.318, 15.254], [6.754, 6.937, 13.08], [2.909, 8.142, 17.534]]}, "run_times": ["melt and quench of 2 cells with the learned potential PET-MAD, 64 runs (166 atoms): 2,104 to 4,694 s each on 4 vCPUs (AMD EPYC, Intel Xeon).", "r²SCAN relaxation in VASP, 128 runs (166 atoms): 551 to 18,823 s each on 16 vCPUs (AMD EPYC, Intel Xeon).", "HSE06 single point in VASP, 4 runs (166 atoms): 1,430 to 2,333 s each on 16 vCPUs (AMD EPYC, Intel Xeon)."]}